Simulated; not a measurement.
{"layers_of": "Ru", "formula": "Ru", "series": "Only the coverage changes.", "face": "RuAl(110)", "about": "Part of a network of reactions for the thermal atomic layer deposition of RuAl on itself. The slab was cut from the crystal at rev-vdW-DF2's lattice (a = 2.993 Å), and is 6.3 Å thick, with its lowest 50% of atoms held and Al and Ru outermost. In rev-vdW-DF2 its surface energy is 42% above that of the lowest face that was tried, (100), at chemical potentials midway between those of the film's equilibria with its two neighbouring solids. In rev-vdW-DF2's tests of this slab with Cl, CO and an adatom, a finer k-mesh than the energies' moved an energy of adsorption by up to 0.007 eV (0.4%), a wider cell (where the site was the same) by 0.01 eV (0.6%), and more held layers by 0.05 eV (2.7%), where the percentages are of those energies' mean size. The clean slab has no moment in rev-vdW-DF2, but r²SCAN+rVV10 has a magnetic state that is 1 meV an atom lower, which isn't used.", "method": "Plane-wave PAW DFT in our DFT code. rev-vdW-DF2 made the structures and vibrations, from starts that learned potentials proposed, and r²SCAN+rVV10, optB88-vdW and RPBE are single points on those structures. optB88-vdW is close kin to rev-vdW-DF2, so their agreement shows little. RPBE has no dispersion, so it binds large fragments too weakly, to the slab and to each other. A star marks what is adsorbed. Energies are electronic, with no zero-point energy unless they say so. PET-MAD ran with D3 dispersion. The slab is Al32Ru32, with its lowest 32 atoms held, in a cell of 1.01 nm² by 22.5 Å, with a dipole correction. Its k-mesh is 2×2 shifted for structures and 3×3 for energies, which are extrapolated from a Gaussian smearing of 0.2 eV. Each energy had a search for lower electronic states. rev-vdW-DF2's also tested for a magnet, and the other methods have spin only where it found one. Each layer is the lowest that was found with every copy whole and touching the slab, and with no atom of the slab over about 1.8 Å from its site. It has to repeat with the cell, so an order that doesn't fit is missed. Copies may not come within bonding distance, of about 1.25 single bonds, except by metal, Si or B atoms, or as bare P. Nothing here tests a layer against breaking up, or against a compound of the film.", "known_errors": ["Against 9 binding energies of H, O and small molecules on Ru, Rh and Ir, derived from measurements, the mean absolute error was 0.33 eV (29% of the mean size) in rev-vdW-DF2, 0.49 (43%) in r²SCAN+rVV10, 0.33 (29%) in optB88-vdW and 0.29 (25%) in RPBE. In rev-vdW-DF2, all of them were too strong. RPBE's error is mostly that of NH₃ and two alkanes, which it binds too weakly or not at all. In rev-vdW-DF2, 7 differences between them of over 0.2 eV (0.61 on average) were 25% off, and 100% had the right sign. So rev-vdW-DF2 missed our pass mark (0.2 eV and 25%, with differences under 50% off and 85% right in sign). Trends between faces are barely tested. No measured case had a halogen, a precursor or a large ligand, or was on Mo or a compound.", "Against the 7 densest layers seen in vacuum on Ru and Rh, the mean absolute error was 0.10 of a layer (17% of the mean size) in rev-vdW-DF2, 0.14 (23%) in r²SCAN+rVV10, 0.10 (17%) in optB88-vdW and 0.08 (14%) in RPBE. Ours end where one more molecule binds by under 30 kT, partly at assumed temperatures, and Cl's and Br's were 56% and 31% too dense in rev-vdW-DF2, though slow sticking may limit the measured ones. Against 2 measured falls of binding with coverage on Ru, the mean absolute error was 0.18 eV (41% of the mean size) in rev-vdW-DF2, 0.15 (34%) in r²SCAN+rVV10, 0.18 (40%) in optB88-vdW and 0.07 (16%) in RPBE. So rev-vdW-DF2 met our pass mark (20% in the layers, and 0.2 eV and 50% in the falls). No measured case was of a large ligand, or on Mo or a compound.", "For 42 random fragments and faces, a search twice as long from another seed differed by 0.010 eV a copy on average over 216 counts (4% of their mean change with coverage), and 0.24 at worst, where no atom of the slab had moved by over 0.8 Å. Where one had, it was 0.037 eV a copy on average over 69 counts (11% of their mean change with coverage), and 0.23 at worst.", "In 54 random cases with no spin in the narrower cells, VASP's r²SCAN+rVV10 gave the changes in a copy's mean energy with coverage within 0.011 eV of this program's on average (2.4% of their mean size), and 0.05 eV at worst."], "search": "At each count the learned potential PET-MAD began 64 to 80 relaxations, of ordered and random arrangements and of changes to the lowest. Another learned potential also ranked the lowest, with short anneals. DFT relaxed up to 4 of each count, and a lower one may exist.", "reaction": "Ru(solid) → Ru*", "how_to_read": "A further copy's energy is the mean for those added since the row before. Structures have z from the clean slab's highest atom. Only the last listed copy vibrates, with everything else still, and it needn't be a typical one.", "clean_face_in_rev-vdW-DF2": {"sides_Å": [[10.37, 0.0], [-3.46, 9.77]], "repeats_of_its_smallest_cell": 8, "work_function_eV": 4.91, "highest_atoms_Å": "Al 6.91 6.11 -2.12; Al 1.73 6.11 -2.12; Al 5.18 3.67 -2.12; Al 8.64 1.22 -2.12; Al 0.00 3.67 -2.12; Al 3.46 1.22 -2.12; Al 3.46 8.55 -2.12; Al -1.73 8.55 -2.12; Ru 4.32 6.11 -2.13; Ru -0.86 6.11 -2.13; Ru 2.59 3.67 -2.13; Ru 6.05 1.22 -2.13; Ru 7.78 3.67 -2.13; Ru 0.86 1.22 -2.13; Ru 0.86 8.55 -2.13; Ru 6.05 8.55 -2.13; Al 5.18 7.33 0.00; Al 0.00 7.33 0.00; Al 3.46 4.89 0.00; Al 6.91 2.44 0.00; Al -1.72 4.88 0.00; Al 1.73 2.44 0.00; Al 5.18 0.00 0.00; Al 0.00 0.00 0.00; Ru 6.05 4.89 -0.03; Ru 0.87 4.89 -0.03; Ru 4.32 2.44 -0.03; Ru 7.78 0.00 -0.03; Ru -0.86 2.44 -0.03; Ru 2.59 0.00 -0.03; Ru 2.59 7.33 -0.03; Ru -2.59 7.33 -0.03"}, "layers": [{"copies": 1, "per_nm²": 1.0, "each_further_copy_eV": {"rev-vdW-DF2": 1.53, "r²SCAN+rVV10": 1.58, "optB88-vdW": 1.46, "RPBE": 1.42, "range": "0.16 eV, 11% of their mean size (0.12 eV without RPBE)", "signs": "agree"}, "in_rev-vdW-DF2": {"copies_by_their_bonds": {"Ru to 2 Al and 2 Ru": 1}, "bonds_to_the_slab_Å": {"Ru–Al": "2.60", "Ru–Ru": "2.33"}, "mean_bader_charge_e": -0.73, "work_function_eV": 4.67, "largest_move_of_a_slab_atom_Å": 0.17, "the_last_copy's_wavenumbers_cm-1": "85 145 206", "structure_Å": "Ru 6.91 6.11 1.56"}}, {"copies": 4, "per_nm²": 3.9, "each_further_copy_eV": {"rev-vdW-DF2": 0.98, "r²SCAN+rVV10": 1.03, "optB88-vdW": 0.91, "RPBE": 0.8, "range": "0.23 eV, 25% of their mean size (0.12 eV without RPBE)", "signs": "agree"}, "mean_of_all_copies_eV": {"rev-vdW-DF2": 1.12, "r²SCAN+rVV10": 1.17, "optB88-vdW": 1.05, "RPBE": 0.95}, "in_rev-vdW-DF2": {"copies_by_their_bonds": {"Ru to 1 Al and 2 Ru": 4}, "bonds_to_the_slab_Å": {"Ru–Al": "2.47", "Ru–Ru": "2.50 to 2.66"}, "to_the_nearest_other_copy_Å": "2.36", "contacts_of_bonding_length_between_copies": {"Ru–Ru": 4}, "mean_bader_charge_e": -0.3, "work_function_eV": 4.76, "moment_of_the_cell_μB": 1.77, "largest_move_of_a_slab_atom_Å": 0.24, "the_last_copy's_wavenumbers_cm-1": "125 170 187", "structure_Å": "Ru 4.07 7.81 1.91; Ru 6.00 6.44 1.91; Ru 4.57 4.41 1.91; Ru 2.63 5.78 1.91"}}, {"copies": 6, "per_nm²": 5.9, "each_further_copy_eV": {"rev-vdW-DF2": 0.78, "r²SCAN+rVV10": 0.82, "optB88-vdW": 0.72, "RPBE": 0.64, "range": "0.18 eV, 24% of their mean size (0.10 eV without RPBE)", "signs": "agree"}, "mean_of_all_copies_eV": {"rev-vdW-DF2": 1.01, "r²SCAN+rVV10": 1.05, "optB88-vdW": 0.94, "RPBE": 0.85}, "in_rev-vdW-DF2": {"copies_by_their_bonds": {"Ru to 1 Al and 2 Ru": 6}, "bonds_to_the_slab_Å": {"Ru–Al": "2.47 to 2.49", "Ru–Ru": "2.48 to 2.75"}, "to_the_nearest_other_copy_Å": "2.32 to 2.35", "contacts_of_bonding_length_between_copies": {"Ru–Ru": 7}, "mean_bader_charge_e": -0.29, "work_function_eV": 4.75, "moment_of_the_cell_μB": 0.0, "largest_move_of_a_slab_atom_Å": 0.27, "the_last_copy's_wavenumbers_cm-1": "105 172 182", "structure_Å": "Ru 4.01 7.70 1.96; Ru 5.92 6.34 1.96; Ru 4.40 4.22 1.91; Ru 2.51 5.56 1.91; Ru 0.99 3.44 1.97; Ru 2.91 2.08 1.96"}}, {"copies": 8, "per_nm²": 7.9, "each_further_copy_eV": {"rev-vdW-DF2": 0.44, "r²SCAN+rVV10": 0.37, "optB88-vdW": 0.43, "RPBE": 0.38, "range": "0.07 eV, 17% of their mean size (0.07 eV without RPBE)", "signs": "agree"}, "mean_of_all_copies_eV": {"rev-vdW-DF2": 0.87, "r²SCAN+rVV10": 0.88, "optB88-vdW": 0.81, "RPBE": 0.73}, "in_rev-vdW-DF2": {"copies_by_their_bonds": {"Ru to 1 Al and 2 Ru": 6, "Ru to 2 Al and 2 Ru": 2}, "bonds_to_the_slab_Å": {"Ru–Al": "2.46 to 2.79", "Ru–Ru": "2.48 to 2.74"}, "to_the_nearest_other_copy_Å": "2.34 to 2.44", "contacts_of_bonding_length_between_copies": {"Ru–Ru": 12}, "mean_bader_charge_e": -0.31, "work_function_eV": 5.0, "moment_of_the_cell_μB": 0.0, "largest_move_of_a_slab_atom_Å": 0.25, "the_last_copy_is_bonded": "Ru to 2 Al and 2 Ru", "the_last_copy's_wavenumbers_cm-1": "123 148 196", "structure_Å": "Ru 4.23 8.01 1.95; Ru 6.14 6.66 1.95; Ru -2.70 8.73 2.02; Ru 9.13 0.36 2.02; Ru 4.70 4.52 2.02; Ru 2.70 5.93 2.02; Ru 2.42 3.41 1.90; Ru 1.04 1.47 1.90"}}, {"copies": 10, "per_nm²": 9.9, "each_further_copy_eV": {"rev-vdW-DF2": 0.45, "r²SCAN+rVV10": 0.59, "optB88-vdW": 0.32, "RPBE": 0.31, "range": "0.28 eV, 67% of their mean size (0.27 eV without RPBE)", "signs": "agree"}, "mean_of_all_copies_eV": {"rev-vdW-DF2": 0.78, "r²SCAN+rVV10": 0.82, "optB88-vdW": 0.71, "RPBE": 0.65}, "in_rev-vdW-DF2": {"copies_by_their_bonds": {"Ru to 1 Al and 2 Ru": 8, "Ru to 2 Al and 1 Ru": 2}, "bonds_to_the_slab_Å": {"Ru–Al": "2.48 to 2.88", "Ru–Ru": "2.50 to 2.77"}, "to_the_nearest_other_copy_Å": "2.36 to 2.43", "contacts_of_bonding_length_between_copies": {"Ru–Ru": 13}, "mean_bader_charge_e": -0.29, "work_function_eV": 4.93, "largest_move_of_a_slab_atom_Å": 0.26, "the_last_copy_is_bonded": "Ru to 1 Al and 2 Ru", "the_last_copy's_wavenumbers_cm-1": "115 158 183", "structure_Å": "Ru 5.99 6.57 2.01; Ru 2.65 5.65 2.01; Ru 9.48 0.92 2.01; Ru 5.05 1.92 2.41; Ru 0.74 2.95 2.01; Ru 4.62 4.36 2.01; Ru 2.62 1.52 2.01; Ru 7.04 0.52 2.41; Ru 4.02 7.86 2.01; Ru -2.47 9.27 2.01"}}, {"copies": 12, "per_nm²": 11.8, "each_further_copy_eV": {"rev-vdW-DF2": 0.09, "r²SCAN+rVV10": -0.03, "optB88-vdW": 0.22, "RPBE": 0.09, "range": "0.25 eV, 233% of their mean size (0.25 eV without RPBE)", "signs": "too near zero to tell"}, "mean_of_all_copies_eV": {"rev-vdW-DF2": 0.67, "r²SCAN+rVV10": 0.68, "optB88-vdW": 0.63, "RPBE": 0.56}, "in_rev-vdW-DF2": {"copies_by_their_bonds": {"Ru to 2 Al and 2 Ru": 8, "Ru to 1 Al and 2 Ru": 4}, "bonds_to_the_slab_Å": {"Ru–Al": "2.52 to 3.02", "Ru–Ru": "2.47 to 3.14"}, "to_the_nearest_other_copy_Å": "2.42 to 2.59", "contacts_of_bonding_length_between_copies": {"Ru–Ru": 27}, "mean_bader_charge_e": -0.31, "work_function_eV": 5.11, "largest_move_of_a_slab_atom_Å": 0.2, "the_last_copy_is_bonded": "Ru to 1 Al and 2 Ru", "the_last_copy's_wavenumbers_cm-1": "154 171 188", "structure_Å": "Ru 7.28 6.05 2.09; Ru -1.55 8.23 2.09; Ru 4.81 3.72 2.09; Ru 2.52 11.05 2.02; Ru 6.12 8.50 2.02; Ru 0.75 8.99 2.09; Ru 8.56 1.11 2.05; Ru 11.35 0.79 2.09; Ru 3.53 8.67 2.05; Ru 7.32 3.63 2.09; Ru 4.77 6.14 2.09; Ru 3.28 1.55 2.09"}}, {"copies": 14, "per_nm²": 13.8, "each_further_copy_eV": {"rev-vdW-DF2": 0.19, "r²SCAN+rVV10": 0.23, "optB88-vdW": 0.15, "RPBE": 0.11, "range": "0.12 eV, 71% of their mean size (0.08 eV without RPBE)", "signs": "agree"}, "mean_of_all_copies_eV": {"rev-vdW-DF2": 0.6, "r²SCAN+rVV10": 0.62, "optB88-vdW": 0.56, "RPBE": 0.49}, "in_rev-vdW-DF2": {"copies_by_their_bonds": {"Ru to 1 Al and 2 Ru": 6, "Ru to 2 Al and 2 Ru": 5, "Ru to 2 Al and 1 Ru": 2, "Ru to 1 Al and 1 Ru": 1}, "bonds_to_the_slab_Å": {"Ru–Al": "2.48 to 3.10", "Ru–Ru": "2.50 to 2.95"}, "to_the_nearest_other_copy_Å": "2.45 to 2.66", "contacts_of_bonding_length_between_copies": {"Ru–Ru": 34}, "mean_bader_charge_e": -0.3, "work_function_eV": 5.17, "largest_move_of_a_slab_atom_Å": 0.25, "the_last_copy_is_bonded": "Ru to 2 Al and 2 Ru", "the_last_copy's_wavenumbers_cm-1": "91 132 177", "structure_Å": "Ru 5.41 8.54 2.20; Ru 5.20 3.84 2.14; Ru 6.27 1.39 2.00; Ru 7.76 3.65 2.01; Ru 2.58 3.71 2.08; Ru 2.88 8.61 2.08; Ru 6.67 6.07 2.13; Ru -0.25 8.38 2.17; Ru 0.10 3.54 2.15; Ru 3.97 6.09 2.06; Ru 1.46 6.47 2.04; Ru 8.86 1.21 2.14; Ru -1.02 5.80 2.09; Ru 3.71 1.15 2.13"}}, {"copies": 16, "per_nm²": 15.8, "each_further_copy_eV": {"rev-vdW-DF2": -0.41, "r²SCAN+rVV10": -0.51, "optB88-vdW": -0.35, "RPBE": -0.32, "range": "0.19 eV, 48% of their mean size (0.16 eV without RPBE)", "signs": "agree"}, "mean_of_all_copies_eV": {"rev-vdW-DF2": 0.47, "r²SCAN+rVV10": 0.48, "optB88-vdW": 0.45, "RPBE": 0.39}, "in_rev-vdW-DF2": {"copies_by_their_bonds": {"Ru to 1 Al and 2 Ru": 8, "Ru to 2 Al and 2 Ru": 8}, "bonds_to_the_slab_Å": {"Ru–Al": "2.54 to 2.83", "Ru–Ru": "2.58 to 2.92"}, "to_the_nearest_other_copy_Å": "2.49 to 2.52", "contacts_of_bonding_length_between_copies": {"Ru–Ru": 44}, "mean_bader_charge_e": -0.27, "work_function_eV": 5.31, "largest_move_of_a_slab_atom_Å": 0.13, "the_last_copy_is_bonded": "Ru to 1 Al and 2 Ru", "the_last_copy's_wavenumbers_cm-1": "134 139 157", "structure_Å": "Ru 1.97 5.94 2.18; Ru 8.89 1.05 2.18; Ru 6.19 1.43 2.09; Ru -0.72 6.31 2.09; Ru 5.90 8.35 2.09; Ru 2.45 3.46 2.09; Ru 4.46 6.31 2.09; Ru 1.01 1.43 2.09; Ru -0.25 3.84 2.18; Ru 3.21 8.73 2.18; Ru 0.72 8.35 2.09; Ru 7.63 3.46 2.09; Ru 3.70 1.05 2.18; Ru 7.16 5.93 2.18; Ru 4.94 3.84 2.18; Ru -1.98 8.73 2.18"}}, {"copies": 17, "per_nm²": 16.8, "each_further_copy_eV": {"rev-vdW-DF2": 0.73, "r²SCAN+rVV10": 0.81, "optB88-vdW": 0.65, "RPBE": 0.61, "range": "0.20 eV, 29% of their mean size (0.16 eV without RPBE)", "signs": "agree"}, "mean_of_all_copies_eV": {"rev-vdW-DF2": 0.49, "r²SCAN+rVV10": 0.49, "optB88-vdW": 0.46, "RPBE": 0.4}, "in_rev-vdW-DF2": {"copies_by_their_bonds": {"Ru to 2 Al and 2 Ru": 7, "Ru to 1 Al and 2 Ru": 5, "Ru to 2 Al and 1 Ru": 3, "Ru to 1 Ru": 1, "no bond to the slab": 1}, "bonds_to_the_slab_Å": {"Ru–Al": "2.51 to 3.16", "Ru–Ru": "2.48 to 2.98"}, "to_the_nearest_other_copy_Å": "2.39 to 2.58", "contacts_of_bonding_length_between_copies": {"Ru–Ru": 47}, "mean_bader_charge_e": -0.25, "work_function_eV": 5.03, "largest_move_of_a_slab_atom_Å": 0.4, "the_last_copy_is_bonded": "Ru to 2 Al and 2 Ru", "the_last_copy's_wavenumbers_cm-1": "144 155 164", "structure_Å": "Ru 7.58 4.67 2.27; Ru -2.96 6.96 3.01; Ru 5.15 3.49 2.16; Ru 2.02 6.04 2.12; Ru 6.11 0.72 2.25; Ru 8.70 1.37 2.12; Ru 8.80 8.82 2.28; Ru 3.63 1.23 2.13; Ru -0.36 3.67 2.09; Ru 6.99 -1.64 2.07; Ru 7.15 2.64 3.46; Ru 2.53 3.56 2.05; Ru 5.06 6.02 2.29; Ru 4.37 -1.33 2.03; Ru 0.89 1.40 2.02; Ru 5.98 8.72 2.06; Ru -0.62 6.23 2.09"}}], "denser_layers": "With 18 copies PET-MAD's relaxations left no such layer: a copy rose out of contact with the slab (32 starts). DFT didn't try that count. So the last row is where the search ended, and a real layer may saturate before or after it.", "unevenness": "In rev-vdW-DF2 these counts lie above patches of a thinner and a denser layer: 4 (2.59 eV a cell), 6 (3.21 eV a cell), 8 (3.15 eV a cell), 10 (3.10 eV a cell), 12 (2.33 eV a cell), 14 (1.76 eV a cell). Either the copies gather into islands, or the cell or the search missed a lower arrangement.", "whether_the_methods_agree_on_further_copies": {"margin_eV": 0.05, "on_each_member's_sign": {"agree": 8, "disagree": 0, "too_close_to_tell": 1}, "on_each_pair's_order": {"agree": 33, "disagree": 2, "too_close_to_tell": 1}}, "doubts": ["Some of these results are doubtful; see the notes after them."], "notes_on_the_results": {"doubts": ["The layer of 4 has a moment, but r²SCAN+rVV10 would make the whole slab a magnet. So that method ran without spin, and its energy includes rev-vdW-DF2's change with spin, of -0.03 eV.", "The layer of 6 has a moment, but r²SCAN+rVV10 would make the whole slab a magnet. So that method ran without spin, and its energy includes rev-vdW-DF2's change with spin, of -0.05 eV.", "The layer of 6 had the program's warning on its electronic state: changed order.", "The layer of 8 has a moment, but r²SCAN+rVV10 would make the whole slab a magnet. So that method ran without spin, and its energy includes rev-vdW-DF2's change with spin, of -0.02 eV.", "The layer of 8 had the program's warning on its electronic state: changed order."]}, "run_times": ["a search for a fragment's layers with the learned potential PET-MAD (88 atoms): 2,028 s on 16 vCPUs (Intel Xeon).", "anneals by molecular dynamics, and relaxations with a learned potential, and not DFT, 9 runs (65 to 81 atoms): 113 to 165 s each on one shared H100.", "relaxations with a learned potential, and not DFT, 9 runs (65 to 81 atoms): 1 to 2 s each on one shared H100.", "rev-vdW-DF2 relaxation of a slab in our DFT code, 29 runs (64 to 81 atoms): 22 to 1,644 s each on 16 vCPUs (AMD EPYC, Intel Xeon).", "rev-vdW-DF2 single point on a slab in our DFT code, with a search for lower electronic states, 14 runs (64 to 81 atoms): 22 to 1,243 s each on 16 vCPUs (AMD EPYC, Intel Xeon).", "r²SCAN+rVV10 single point on a slab in our DFT code, with a search for lower electronic states, 10 runs (64 to 81 atoms): 60 to 487 s each on 16 vCPUs (AMD EPYC, Intel Xeon).", "optB88-vdW single point on a slab in our DFT code, with a search for lower electronic states, 10 runs (64 to 81 atoms): 29 to 749 s each on 16 vCPUs (AMD EPYC, Intel Xeon).", "RPBE single point on a slab in our DFT code, with a search for lower electronic states, 10 runs (64 to 81 atoms): 21 to 594 s each on 16 vCPUs (AMD EPYC, Intel Xeon).", "rev-vdW-DF2 force constants of an adsorbate by finite differences in our DFT code, 9 runs (65 to 81 atoms): 58 to 258 s each on 16 vCPUs (AMD EPYC, Intel Xeon)."]}